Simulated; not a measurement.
{"formula": "Pt3Au3Te8", "space_group": "R-3m", "property": "orbital make-up of the electronic states", "method": {"name": "r²SCAN+rVV10, with Löwdin's projections of the states", "program": "our DFT code", "known_error": "In our tests on 61 crystals, our DFT code and VASP agreed within 0.05 eV on a centre and 1 point on a share nine times in ten, but another choice of orbitals often changes a share by 10 to 60% of itself, and typically moves a centre by 0.1 eV, or by 0.3 for an early metal's d and 0.7 for a metal's p."}, "notes": ["Our DFT code projects the states on free atoms' orbitals, made orthogonal by Löwdin's method, and our own script averages over energy, so counts and shares are approximate.", "A shell's centre is the mean energy of the middle 80% of its filled states, over all its element's atoms, and its marks are the means around their 10% and 90% points. Its count includes its share of the bonds, so a formally empty shell has one too.", "Energies are from the Fermi level, and states are counted down to −12 eV, or −17 for Te 5s and Te 5p. A shell may have gaps between its marks, so its centre is a mean and needn't be a level. Weight in a distant band can pull a mark far out, and the centre too.", "Densities of states are of both spins, and are converged to about 5%, except beside narrow peaks and in dips. Those at the Fermi level are averaged over about 0.1 eV, so beside a steep edge they take in its tail.", "The rest of the states lies in shells that aren't named, such as most elements' outer s, or in no orbital, as between the atoms. Most metals' empty p shells aren't projected on, so their neighbours' counts and shares take in part of that weight.", "These states are calculated without spin–orbit coupling, which would split Au 5d, Pt 5d and Te 5p."], "structure": {"cell": {"a": 8.097, "c": 19.759}, "sites": [["Pt", "9d", 0.5, 0, 0.5], ["Au", "3a", 0, 0, 0], ["Au", "6c", 0, 0, 0.3765], ["Te", "6c", 0, 0, 0.2375], ["Te", "18h", 0.1521, 0.8479, 0.0909]], "relaxed_in": "r²SCAN+rVV10", "starting_structure": "a calculated one from the Alexandria database"}, "values": {"filled_shells": {"Pt 5d": {"electrons_per_atom": 8.7, "centre_eV": -4.28, "lower_mark_eV": -5.9, "upper_mark_eV": -2.4}, "Au 5d": {"electrons_per_atom": 9.5, "centre_eV": -4.83, "lower_mark_eV": -6.2, "upper_mark_eV": -3.0}, "Te 5s": {"electrons_per_atom": 1.9, "centre_eV": -12.13, "lower_mark_eV": -13.3, "upper_mark_eV": -6.7}, "Te 5p": {"electrons_per_atom": 4.2, "centre_eV": -3.95, "lower_mark_eV": -6.6, "upper_mark_eV": -1.0}}, "states_at_the_fermi_level_per_eV_per_atom": 0.45, "mean_states_per_eV_per_atom_in_ranges_from_the_fermi_level": {"−1.5 to 0 eV": 0.37, "−0.3 to 0 eV": 0.35, "0 to 0.3 eV": 0.58, "0 to 1.5 eV": 0.56}, "shares_at_the_fermi_level_percent": {"Te 5p": 61, "Pt 5d": 17, "Au 5d": 10, "Te 5s": 5, "the rest": 7}, "states_at_the_fermi_level_per_eV_per_atom_of_its_element": {"Pt 5d": 0.36, "Au 5d": 0.2, "Te 5s": 0.036, "Te 5p": 0.48}}, "ground_state": {"method": "r²SCAN+rVV10", "program": "our DFT code", "energy_above_hull_meV_per_atom": 99, "magnetic_order": "none"}, "notes_on_the_results": {"notes": ["Within 1.5 eV of the Fermi level the density of states, per eV and atom and averaged over about 0.1 eV, is highest (0.62) at +1.05 eV. Within 1.5 eV of the Fermi level it is lowest (0.18) at −1.35 eV."]}, "run_times": {"this_property": ["Our DFT code, r²SCAN+rVV10 single point with density of states (14 atoms, 6×6×6 k-mesh, 10×10×10 k-mesh for the density of states): 54 s on 16 vCPUs (Intel Xeon)."]}}